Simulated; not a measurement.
{"formula": "Ag2CuMnO4", "space_group": "P2/m", "property": "orbital make-up of the electronic states", "method": {"name": "r²SCAN+U (U = 3 eV on Cu and 1.7 eV on Mn), with Löwdin's projections of the states", "program": "our DFT code", "known_error": "In our tests on eleven compounds of Cr to Ni, VASP's U, which acts on other orbitals than our DFT code's, gave the d states 1 to 9 points more of the valence edge, in one made the lowest empty state another band's, and moved the d states' centre up by up to 0.4 eV and the anion's p down by up to 0.6 in the five where those were compared, while another choice of orbitals often changes a share by 10 to 60% of itself."}, "notes": ["Our DFT code projects the states on free atoms' orbitals, made orthogonal by Löwdin's method, and our own script averages over energy, so counts and shares are approximate.", "A shell's centre is the mean energy of the middle 80% of its filled states, over all its element's atoms, and its marks are the means around their 10% and 90% points. Its count includes its share of the bonds, so a formally empty shell has one too.", "What a shell has below the lowest energy that is counted, as in the 2s bands of N, O and F, is left out, so its count can be short.", "Energies are from the valence-band top, and states are counted down to −12 eV. A shell may have gaps between its marks, so its centre is a mean and needn't be a level. Weight in a distant band can pull a mark far out, and the centre too.", "The U lowers the filled states of the shell that it acts on and raises the empty ones, so these figures depend on its size.", "The shares of the highest filled and the lowest empty state are means over any states that are degenerate with them. Those within 0.3 eV can differ, since a flatter band nearby can outweigh that state.", "The rest of the states lies in shells that aren't named, such as most elements' outer s, or in no orbital, as between the atoms. Most metals' empty p shells aren't projected on, so their neighbours' counts and shares take in part of that weight.", "The remaining notes are on the crystal's structure and ground state.", "In our tests on ten oxides and oxychlorides of divalent Cu, the gap in r²SCAN with a U missed measured ones by 0.4 eV on average, and was from 1.0 too narrow to 0.4 too wide.", "r²SCAN+U can choose the wrong magnetic order, or give one to a crystal that really has none.", "Where Cu is beyond divalent, the gap and the moments can be false: r²SCAN with a U gave both to LaCuO₃, whose films are paramagnetic metals (Wang et al., arXiv:2504.07369, 2025)."], "caution": "The crystal's structure or ground state is in some doubt; see the notes after the results.", "structure": {"cell": {"a": 5.126, "b": 2.988, "c": 6.476, "beta": 106.74}, "sites": [["Ag", "1a", 0, 0, 0], ["Ag", "1e", 0.5, 0.5, 0], ["Cu", "1f", 0, 0.5, 0.5], ["Mn", "1g", 0.5, 0, 0.5], ["O", "2m", 0.139, 0, 0.3284], ["O", "2n", 0.3942, 0.5, 0.6549]], "relaxed_in": "r²SCAN+U (U = 3 eV on Cu and 1.7 eV on Mn)", "starting_structure": "a calculated one from the Materials Project"}, "values": {"filled_shells": {"Ag 4d": {"electrons_per_atom": 9.7, "centre_eV": -4.19, "lower_mark_eV": -5.8, "upper_mark_eV": -2.5}, "Cu 3d": {"electrons_per_atom": 9.2, "centre_eV": -4.26, "lower_mark_eV": -6.6, "upper_mark_eV": -1.9}, "Mn 3d": {"electrons_per_atom": 4.8, "centre_eV": -5.23, "lower_mark_eV": -7.5, "upper_mark_eV": -2.7}, "O 2p": {"electrons_per_atom": 5.0, "centre_eV": -4.45, "lower_mark_eV": -7.1, "upper_mark_eV": -1.6}}, "shares_within_0.3_eV_of_the_valence_band_top_percent": {"O 2p": 60, "Cu 3d": 23, "Ag 4d": 9, "Mn 3d": 5, "the rest": 3}, "shares_within_0.3_eV_of_the_conduction_band_bottom_percent": {"Mn 3d": 46, "O 2p": 33, "Ag 4d": 4, "Cu 3d": 2, "the rest": 14}, "shares_of_the_highest_filled_state_percent": {"O 2p": 67, "Cu 3d": 27, "Ag 4d": 5, "the rest": 1}, "shares_of_the_lowest_empty_state_percent": {"Mn 3d": 46, "O 2p": 31, "Cu 3d": 3, "Ag 4d": 2, "the rest": 18}}, "ground_state": {"method": "r²SCAN+U", "program": "our DFT code", "energy_above_hull_meV_per_atom": 51, "magnetic_order": "antiferromagnetic"}, "notes_on_the_results": {"notes": ["The remaining notes are on the crystal's structure and ground state.", "Started from a learned potential's guess instead, DFT relaxes the crystal into another form, with space group P2/m and 11.99 Å³ per atom, which is 47 meV per atom lower.", "The crystal lies 51 meV per atom above another structure of this formula, one from our own calculations in space group C2/m.", "The electrons with a U may settle in several states, and this is the lowest that a search found in this cell."]}, "run_times": {"this_property": ["Our DFT code, r²SCAN+U single point with density of states (16 atoms, 180 k-points, 1,045-point k-mesh for the density of states, spin-polarised): 54 s on 16 vCPUs (AMD EPYC)."]}}